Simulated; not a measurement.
{"formula": "Sr3Au2", "space_group": "P4/mbm", "property": "electric field gradients and quadrupole couplings", "method": {"name": "r²SCAN", "program": "dft", "known_error": "These runs use's own PAW data, which differ from the ground state's."}, "notes": ["The gradients are for atoms at rest. Vzz is the tensor's principal value of largest size. A coupling is the size of eQVzz/h, for the isotope's tabulated quadrupole moment Q (Stone, IAEA, INDC(NDS)-0833, 2021). A site's number counts its element's sites in the structure's order.", "Spin–orbit coupling is left out, which can move the gradients at and beside Au. In our tests it moved some heavy elements' by next to nothing, and Bi's in Bi₂Se₃ by over half."], "caution": "Some of these results are doubtful; see the notes after them.", "values": {"sites": {"Sr1": {"Vzz_1e21_V_per_m2": 2.7, "asymmetry": 0.0, "isotope": "87Sr", "quadrupole_coupling_size_MHz": 19.9, "highest_NQR_line_MHz": 3.32}, "Sr2": {"Vzz_1e21_V_per_m2": 3.43, "asymmetry": 0.82, "isotope": "87Sr", "quadrupole_coupling_size_MHz": 25.3, "highest_NQR_line_MHz": 3.98}, "Au": {"Vzz_1e21_V_per_m2": -8.54, "asymmetry": 0.24, "Vzz_axis": "at right angles to c (towards a neighbouring Au)", "isotope": "197Au", "quadrupole_coupling_size_MHz": 113, "highest_NQR_line_MHz": 57.0}}}, "structure": {"cell": {"a": 8.405, "c": 4.566}, "sites": [["Sr", "2a", 0, 0, 0], ["Sr", "4h", 0.1617, 0.6617, 0.5], ["Au", "4g", 0.3707, 0.8707, 0]], "relaxed_in": "r²SCAN", "starting_structure": "a calculated one from the Open Quantum Materials Database"}, "ground_state": {"method": "r²SCAN", "program": "dft", "energy_above_hull_meV_per_atom": 21, "magnetic_order": "none"}, "notes_on_the_results": {"notes": ["By Löwdin's projections in the DFT code, Au's d orbitals hold 9.71 electrons, and dxy + dx²−y² − (dxz + dyz)/2 − dz² is −0.01, with z along the axis of Vzz. These counts move charge from anions to cations, so they compare only between sites with like neighbours, and to about 0.03 electron. A positive imbalance makes Vzz more positive, but uneven p orbitals, which aren't counted, often outweigh it.", "The gradient at Au is less sure than the known error says. Those of linear gold(I) were 11 to 38% too small, and those of square-planar gold(III) up to 1.9 mm/s off, most of all where the measured one is near zero.", "At Sr1 and Sr2, a coarser mesh of k-points may change the gradient by up to a quarter, or by 0.04 × 10²¹ V/m² where it is small.", "Where the asymmetry is near 1, Vzz's sign and axis say little.", "The remaining notes are on the crystal's structure and ground state.", "The crystal lies 21 meV per atom above another structure of this formula, a measured one (COD 1510468) in space group R-3."]}, "run_times": {"this_property": ["r²SCAN single point with electric field gradients (10 atoms, 1,176 k-points): 67 s on 4 vCPUs (Intel Xeon).", "r²SCAN single point with electric field gradients on a coarser k-mesh as a check (10 atoms, 576 k-points): 40 s on 4 vCPUs (Intel Xeon).", "r²SCAN single point (10 atoms, 300 k-points): 34 s on 4 vCPUs (AMD EPYC).", "Together these used 9.4 vCPU-minutes."]}}